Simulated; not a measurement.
{"formula": "Mg4Ta2O9", "space_group": "P-3c1", "property": "the electronic and static permittivities, Born charges and optical vibrations at Γ", "method": {"name": "the dielectric response, starting from the crystal as relaxed in LDA", "program": "our DFT code", "run_in": "LDA", "as_run": ["Our DFT code calculated the response to a field and the vibrations at Γ by perturbation theory in LDA, for the relaxed crystal. The k-mesh may be coarse for the vibrations. It wasn't refined further, since a small error in their forces would change the static permittivity by under 4%."], "by_quantity": ["birefringence: LDA, of the electrons alone, at long wavelengths; in size", "refractive index: LDA, of the electrons alone, at long wavelengths"], "in_general": "Perturbation theory gives the electronic permittivity and, except in most magnets, the Born charges. Where it can't take the ground state's functional, another stands in. Harmonic vibrations give the ions' part. Against measurements, r²SCAN's electronic permittivity was typically 5% off (HSE06's 2%), at worst 31% high or 66% low, and the top frequency 3%. Across 120 crystals, r²SCAN's static permittivity was typically 4% off below 20, and 21% above. Our DFT code gives the electrons' response and force constants. A repeat uses VASP. Our own scripts take slopes where runs give only forces or Berry phases, impose symmetry and sum rules, find the modes, and apply Gonze and Lee's formulas."}, "notes": ["Our DFT code calculated the response to a field and the vibrations at Γ by perturbation theory in LDA, for the relaxed crystal. The k-mesh may be coarse for the vibrations. It wasn't refined further, since a small error in their forces would change the static permittivity by under 4%."], "values": {"electronic_permittivity": 3.87, "static_permittivity": 12.0, "refractive_index": 1.967, "birefringence": 0.023, "lowest_optical_vibration_at_Γ_in_cm⁻¹": 76, "highest_vibration_at_Γ_without_the_longitudinal_shift_in_cm⁻¹": 819, "highest_vibration_at_Γ_with_the_longitudinal_shift_in_cm⁻¹": 819}, "structure": {"cell": {"a": 5.104, "c": 13.863}, "sites": [["Mg", "4d", "1/3", "2/3", 0.0164], ["Mg", "4d", "1/3", "2/3", 0.3097], ["Ta", "4c", 0, 0, 0.1424], ["O", "6f", 0.289, 0, 0.25], ["O", "12g", 0.0293, 0.3489, 0.9156]], "relaxed_in": "LDA", "starting_structure": "a measured one from the Crystallography Open Database"}, "notes_on_the_results": {"notes": ["Electronic permittivity ε∞, with the ions held: 3.90 in the plane of a and b and 3.81 along c, with a mean of 3.87. Well below the gap and above the vibrations, the mean gives a refractive index of 1.967, and the birefringence is 0.023, with the lower index for a field along c.", "Born charges in e, as means over directions: Mg1 +2.46, Mg2 +2.07 (principal values +1.56, +2.33 and +2.33), Ta +5.14, O1 −2.14 (principal values −2.68, −2.36 and −1.37), O2 −2.16 (principal values −3.54, −1.61 and −1.31).", "Static permittivity, with the ions free and the cell held: 11.5 in the plane of a and b and 12.9 along c, with a mean of 12.0. Of the 8.11 that the ions add to the mean, 1.47 comes from the vibration at 291 cm⁻¹ (kinetic energy 74% O and 21% Mg), 1.37 from that at 299 cm⁻¹ (63% O and 36% Mg) and 0.84 from that at 417 cm⁻¹ (75% O and 24% Mg). The lowest vibration that adds 0.1 or more is at 239 cm⁻¹ (46% O and 46% Mg), and adds 0.10. The polar vibrations' mean frequency, weighted by what each adds and taken over inverse squares, is 350 cm⁻¹. That leaves out those under 194 cm⁻¹, which together add only 0.08.", "Optical vibrations at Γ, without the longitudinal shift, run from 76 to 819 cm⁻¹, and number 87. The lowest one's kinetic energy is 71% Ta, 16% O and 13% Mg, and the highest one's 97% O. With the field that a long polar wave brings, the polar vibrations reach 810 cm⁻¹ at most, so the highest frequency is still the 819 of one that isn't polar."]}, "run_times": {"this_calculation": ["Our DFT code, LDA DFPT Γ-point phonons, permittivity and Born charges with their ground state (30 atoms, 36 k-points, 36-point k-mesh for the field's response in a reduced basis): 2.8 min on 16 vCPUs (AMD EPYC)."]}}